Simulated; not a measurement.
{"formula": "ZrNi4In", "space_group": "F-43m", "property": "surface energy and work function", "of": {"face": "(1 1 0)", "termination": "half a plane of Ni, with ZrNi2In at 1.21 Å beneath it as cut"}, "method": {"name": "r²SCAN on a slab", "program": "dft", "known_error": "In our r²SCAN tests on four faces of Fe and Ni, work functions were 0.25 to 1.0 eV too low, and Fe's mean surface energy matched measurement; other magnets' are untested."}, "notes": ["Those differ slightly, which adds to the error of any difference between the runs, and can by itself fail a check.", "The slab was started in the crystal's magnetic order, and no other was tried at the face.", "The surface stress is rough: in our test on one face of a metal, it went from 0.8 to 1.9 N/m with the mesh and the thickness.", "The cut leaves half of one plane on each side, and a face that ends in a whole plane can have very different values.", "The cut breaks 24.0 Ni–In (2.84 Å), 18.0 Ni–Ni (2.42 Å), 18.0 Zr–Ni (2.85 Å) and 6.0 Zr–In (2.97 Å) bonds per nm², for the two new faces together.", "The slab is bare and stoichiometric. A learned potential (PET-OMat) chose its cut and starting positions, from which r²SCAN relaxed it. A reconstruction may have been missed, and no other thickness was tried."], "caution": "The crystal's structure or ground state is in some doubt; see the notes after the results.", "values": {"surface_energy_J_per_m2": 1.93, "work_function_eV": 4.27, "tensile_surface_stress_averaged_over_directions_N_per_m": 2.2, "outer_atoms_move_out_from_slab_middle_A": {"Ni": -0.27}}, "structure": {"cell": {"a": 6.861}, "sites": [["Zr", "4a", 0, 0, 0], ["Ni", "16e", 0.6248, 0.6248, 0.6248], ["In", "4c", 0.25, 0.25, 0.25]], "relaxed_in": "r²SCAN", "starting_structure": "a calculated one from the Materials Project", "slab": {"atoms": 30, "thickness_A": 12.1, "surface_cell": {"a": 4.85, "b": 6.86, "gamma": 90.0}}}, "ground_state": {"method": "r²SCAN", "program": "dft", "energy_above_hull_meV_per_atom": 0, "magnetic_order": "ferromagnetic", "kind_of_order_is_decided_in_this_method": false}, "notes_on_the_results": {"notes": ["Another cut of this face gives 2.0 J/m², as the mean of its two sides.", "The remaining notes are on the crystal's structure and ground state.", "The magnetic order is undecided, since the lowest states are too close to rank with confidence. DFT often gives a metal weak moments that the real one lacks, so this one's may not be real."]}, "run_times": {"this_property": ["The learned potential PET-OMat, first guess at the structure, which DFT may not use (6 atoms): 10 s on 4 vCPUs (AMD EPYC).", "The learned potential PET-OMat, screening and relaxations of candidate slabs, 3 runs (at most 96 atoms): from 49 s (1 face) to 2.6 min (7 faces) on 16 vCPUs (AMD EPYC), summing to 4.3 min.", "r²SCAN relaxation in a fixed cell, 5 runs (spin-polarised, cell with vacuum): from 36 s (18 atoms, 64 k-points, 4 steps) to 3.0 min (30 atoms, 48 k-points, 5 steps) on 16 vCPUs (AMD EPYC), summing to 11 min.", "r²SCAN single point, 11 runs (spin-polarised): from 36 s (18 atoms, 144 k-points, cell with vacuum) to 6.8 min (12 atoms, 1,428 k-points) on 16 vCPUs (AMD EPYC), summing to 36 min.", "r²SCAN single point, 2 runs (6 atoms, 2,448 k-points, spin-polarised): 23 to 26 min each on 4 vCPUs (AMD EPYC).", "Together these used 17 vCPU-hours.", "These runs were for 5 cuts of its faces together."]}}